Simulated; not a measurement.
{"formula": "La3Si3Cl2", "space_group": "C2/m", "property": "surface energy and work function", "of": {"face": "(5 1 -2)", "termination": "SiCl, with La2Si2Cl at 0.30 Å beneath it as cut"}, "method": {"name": "r²SCAN+rVV10 on a slab", "program": "dft", "known_error": "In our r²SCAN tests, work functions were 0.2 eV too low on average and up to 0.7 (37 faces of 16 crystals), and five elements' mean surface energies within 21% of measurement; compounds' are untested."}, "notes": ["The surface stress is rough: in our test on one face of a metal, it went from 0.8 to 1.9 N/m with the mesh and the thickness.", "The cut breaks 11.3 La–Si (3.06 to 3.31 Å), 6.3 La–Cl (3.00 to 3.16 Å), 2.5 La–La (3.95 to 3.97 Å) and 1.3 Si–Si (2.40 Å) bonds per nm², for the two new faces together.", "The slab is bare and stoichiometric. A learned potential (PET-OMat) chose its cut and starting positions, from which r²SCAN+rVV10 relaxed it. A reconstruction may have been missed, and no other thickness was tried."], "values": {"surface_energy_J_per_m2": 0.92, "work_function_eV": 3.1, "tensile_surface_stress_averaged_over_directions_N_per_m": 0.7, "outer_atoms_move_out_from_slab_middle_A": {"Si": 0.01, "Cl": 0.09}}, "structure": {"cell": {"a": 18.078, "b": 4.248, "c": 10.621, "beta": 97.96}, "sites": [["La", "4i", 0.0359, 0, 0.3305], ["La", "4i", 0.1167, 0, 0.9908], ["La", "4i", 0.1806, 0, 0.6483], ["Si", "4i", 0.4116, 0, 0.2229], ["Si", "4i", 0.4356, 0, 0.4491], ["Si", "4i", 0.4814, 0, 0.8886], ["Cl", "4i", 0.2032, 0, 0.3724], ["Cl", "4i", 0.2735, 0, 0.892]], "relaxed_in": "r²SCAN+rVV10", "starting_structure": "a calculated one from the Materials Project", "slab": {"atoms": 80, "thickness_A": 12.7, "surface_cell": {"a": 13.13, "b": 13.6, "gamma": 62.9}}}, "ground_state": {"method": "r²SCAN+rVV10", "program": "dft", "energy_above_hull_meV_per_atom": 0, "magnetic_order": "none"}, "notes_on_the_results": {"notes": ["Another cut of this face gives 0.91 J/m²."]}, "run_times": {"this_property": ["The learned potential PET-OMat, first guess at the structure, which DFT may not use (16 atoms): 13 s on 4 vCPUs (AMD EPYC).", "The learned potential PET-OMat, screening and relaxations of candidate slabs, 3 runs (at most 112 atoms): from 31 s (1 face) to 4.3 min (16 faces) on 16 vCPUs (AMD EPYC), summing to 5.8 min.", "r²SCAN+rVV10 relaxation in a fixed cell, 4 runs (cell with vacuum): from 29 s (16 atoms, 36 k-points, 5 steps) to 3.5 min (80 atoms, 9 k-points, 8 steps) on 16 vCPUs (Intel Xeon), summing to 8.4 min.", "r²SCAN+rVV10 single point, 7 runs: from 42 s (16 atoms, 78 k-points, cell with vacuum) to 6.8 min (80 atoms, 20 k-points, cell with vacuum) on 16 vCPUs (Intel Xeon), summing to 16 min.", "r²SCAN+rVV10 single point with band energies (16 atoms, 78 k-points, bands at 24 k-points, cell with vacuum): 50 s on 16 vCPUs (Intel Xeon).", "Together these used 8.3 vCPU-hours.", "These runs were for 4 cuts of its faces together."]}}